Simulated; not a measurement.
{"formula": "LiTl2VCl6", "space_group": "C2/m", "property": "a calculation that gave no result", "of": {"calculation": "magnetocrystalline anisotropy", "settings": {"functional": "r2SCAN", "self-consistent": false}}, "method": {"name": "magnetocrystalline anisotropy, for the crystal as relaxed in r²SCAN+U+rVV10 (U = 1 eV on V)", "program": "dft"}, "notes": ["The remaining notes are on the crystal's structure and ground state.", "In our tests on five chlorides and bromides, the gap in r²SCAN with a U was up to 1.5 eV too narrow.", "r²SCAN+U+rVV10 can choose the wrong magnetic order, or give one to a crystal that really has none.", "With a U, an order of the d orbitals can distort a crystal far more than it really does."], "structure": {"cell": {"a": 11.866, "b": 6.82, "c": 5.924, "beta": 90.27}, "sites": [["Li", "2a", 0, 0, 0], ["Tl", "4i", 0.3318, 0, 0.7224], ["V", "2c", 0, 0, 0.5], ["Cl", "4i", 0.1633, 0, 0.2639], ["Cl", "8j", 0.0811, 0.2452, 0.7354]], "relaxed_in": "r²SCAN+U+rVV10 (U = 1 eV on V)", "starting_structure": "a calculated one, made by putting other elements into a structure from the Materials Project or the Crystallography Open Database and relaxing it with the learned potential PET-OMat"}, "ground_state": {"method": "r²SCAN+U+rVV10", "program": "dft", "energy_above_hull_meV_per_atom": 0, "magnetic_order": "antiferromagnetic"}, "notes_on_the_results": {"notes": ["The anisotropy is not settled, since second variation comes out unstable, and self-consistent runs alone aren't made for an order of so low a symmetry. The finest k-mesh has 36 points, with a smearing of 0.05 eV. An unstable response may be the method's fault, or the calculated collinear order may be no minimum.", "The remaining notes are on the crystal's structure and ground state.", "The crystal's structure is within 0.1 Å of space group P-3m1.", "The crystal's relaxation began in space group P-3m1 with 10 atoms in the primitive cell, and didn't keep that symmetry."]}, "run_times": {"this_calculation": ["r²SCAN single point with force-theorem magnetic anisotropy, stopped by an error, 3 runs (20 atoms, 24 k-points, spin-polarised): 85 to 96 s each on 16 vCPUs (Intel Xeon), summing to 4.5 min.", "r²SCAN single point (20 atoms, 24 k-points, spin-polarised): 3.5 min on 4 vCPUs (Intel Xeon).", "r²SCAN single point (20 atoms, 36 k-points, spin-polarised): 44 s on 16 vCPUs (Intel Xeon).", "pymatgen, Ewald sums of magnetic dipoles: 1 s on 4 vCPUs (Intel Xeon).", "Together these used 98 vCPU-minutes."]}}